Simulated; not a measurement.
{"formula": "FeCo7Rh2", "space_group": "P-1", "property": "magnetic ground state among collinear orders", "method": {"name": "r²SCAN", "program": "dft", "known_error": "On metals of V to Ni other than oxides and halides in our tests, it told rightly whether a magnet has a net moment or is an antiferromagnet in 82 of 96, made strong magnets' net moments 14% too large on average, and gave moments to 13 of 22 that have no magnetic order. Its competing phases and elements may have used any of our builds. Put on one zero, their energies agreed within 0.13 meV per atom in nine of ten, but about one magnetic run in fifty ended in another state."}, "notes": ["The moments are spins alone, and a site's is that within a sphere whose radius is about 0.4 of its atom's shortest bond.", "A label such as Co1 counts that element's sites, in the structure's order.", "Moments that are too large can reverse the polarisation's sign, as they do in iron.", "r²SCAN puts the magnetic metals Cr, Fe and Co too low in energy beside many of their compounds, so one that has been made can seem unstable, most of all where that element is among its competing phases.", "In our tests r²SCAN made most magnetic metals' net moments too large, a few by over half. A weak moment can be several times too large, and even a large one may not be real."], "caution": "Some of these results are doubtful; see the notes after them.", "structure": {"cell": {"a": 4.409, "b": 4.42, "c": 6.766, "alpha": 102.51, "beta": 109, "gamma": 99.59}, "sites": [["Fe", "1a", 0, 0, 0], ["Co", "1g", 0, 0.5, 0.5], ["Co", "2i", 0.1999, 0.5943, 0.2011], ["Co", "2i", 0.3969, 0.6944, 0.8987], ["Co", "2i", 0.4039, 0.2082, 0.4015], ["Rh", "2i", 0.2085, 0.102, 0.7044]], "relaxed_in": "r²SCAN", "starting_structure": "a calculated one from the Alexandria database"}, "values": {"magnetic_order": "ferromagnetic", "kind_of_order_is_decided_in_this_method": true, "net_moment_μB_per_formula_unit": 17.92, "magnetisation_T": 1.78, "site_moments_μB": {"Fe": 3.05, "Co1": 2.02, "Co2": 2.03, "Co3": 2.01, "Co4": 2.05, "Rh": 0.83}, "spin_polarisation_at_fermi_level_percent": -57, "list_of_orders": [{"order": "parallel spins", "energy_meV_per_magnetic_atom": 0}, {"order": "spins opposed in none of the Co4–Co4 pairs at 2.49 Å, none of the Co2–Co3 pairs at 2.53 Å, none of the Co3–Co3 pairs at 2.53 Å, all of the Co1–Co4 pairs at 2.53 Å and none of the Co2–Fe pairs at 2.54 Å", "energy_meV_per_magnetic_atom": 110}, {"order": "Co opposed to Fe (spins opposed in none of the Co4–Co4 pairs at 2.49 Å, none of the Co2–Co3 pairs at 2.53 Å, none of the Co3–Co3 pairs at 2.53 Å, none of the Co1–Co4 pairs at 2.53 Å and all of the Co2–Fe pairs at 2.54 Å)", "energy_meV_per_magnetic_atom": 159}, {"order": "spins opposed in all of the Co4–Co4 pairs at 2.49 Å, half of the Co2–Co3 pairs at 2.53 Å, all of the Co3–Co3 pairs at 2.53 Å, half of the Co1–Co4 pairs at 2.53 Å and none of the Co2–Fe pairs at 2.54 Å", "energy_meV_per_magnetic_atom": 210}]}, "ground_state": {"method": "r²SCAN", "program": "dft", "energy_above_hull_meV_per_atom": 60}, "notes_on_the_results": {"notes": ["By their coarse meshes of k-points, the list's energies can be several meV off.", "The polarisation is averaged over about 0.1 eV, and is negative since it favours the minority spin.", "This is the lowest state found from 46 collinear starts. The list's distances and energies, per Fe or Co atom, are from rougher runs with fewer k-points, on the structure relaxed from parallel spins. The list leaves out further states, from +161 up.", "The ground state leaves out spin–orbit coupling, which is strong on Rh, and can change or remove the moments, and with them the order and any gap."]}}